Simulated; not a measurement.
{"formula": "Mn2Pd5Al", "space_group": "Pbam", "property": "magnetic ground state among collinear orders", "method": {"name": "r²SCAN", "program": "dft", "known_error": "On metals of V to Ni other than oxides and halides in our tests, it told rightly whether a magnet has a net moment or is an antiferromagnet in 82 of 96, made strong magnets' net moments 14% too large on average, and gave moments to 13 of 22 that have no magnetic order. Its competing phases and elements may have used any of our builds. Put on one zero, their energies agreed within 0.13 meV per atom in nine of ten, but about one magnetic run in fifty ended in another state."}, "notes": ["The moments are spins alone, and a site's is that within a sphere whose radius is about 0.4 of its atom's shortest bond.", "A label such as Pd1 counts that element's sites, in the structure's order.", "The polarisation is averaged over about 0.1 eV.", "Moments that are too large can reverse the polarisation's sign, as they do in iron.", "In our tests r²SCAN made most magnetic metals' net moments too large, a few by over half. A weak moment can be several times too large, and even a large one may not be real."], "caution": "Some of these results are doubtful; see the notes after them.", "values": {"magnetic_order": "ferromagnetic", "kind_of_order_is_decided_in_this_method": true, "net_moment_μB_per_formula_unit": 9.32, "magnetisation_T": 0.93, "site_moments_μB": {"Mn": 4.16, "Pd1": 0.19, "Pd2": 0.16, "Pd3": 0.19, "Al": -0.05}, "spin_polarisation_at_fermi_level_percent": 49, "list_of_orders": [{"order": "parallel spins", "energy_meV_per_magnetic_atom": 0}, {"order": "spins opposed in none of the Mn–Mn pairs at 3.55 Å, none at 3.61 Å and all at 4.06 Å", "energy_meV_per_magnetic_atom": 17.1}, {"order": "spins opposed in none of the Mn–Mn pairs at 3.55 Å, none at 3.61 Å and half at 4.06 Å", "energy_meV_per_magnetic_atom": 22}, {"order": "spins opposed in none of the Mn–Mn pairs at 3.55 Å, half at 3.61 Å and none at 4.06 Å", "energy_meV_per_magnetic_atom": 28}, {"order": "spins opposed in all of the Mn–Mn pairs at 3.55 Å, none at 3.61 Å and none at 4.06 Å", "energy_meV_per_magnetic_atom": 29}]}, "structure": {"cell": {"a": 5.424, "b": 10.629, "c": 4.067}, "sites": [["Mn", "4g", 0.1825, 0.1382, 0], ["Pd", "2b", 0, 0, 0.5], ["Pd", "4g", 0.1891, 0.3922, 0], ["Pd", "4h", 0.0724, 0.74, 0.5], ["Al", "2d", 0, 0.5, 0.5]], "relaxed_in": "r²SCAN", "starting_structure": "a calculated one from the Alexandria database"}, "ground_state": {"method": "r²SCAN", "program": "dft", "energy_above_hull_meV_per_atom": 0}, "notes_on_the_results": {"notes": ["By their coarse meshes of k-points, the list's energies can be several meV off.", "This is the lowest state found from 13 collinear starts. The list's distances and energies, per Mn, are from rougher runs with fewer k-points, on the structure relaxed from parallel spins. With the two compared states relaxed and with the full k-points, the best other state lies 18.4 meV per Mn higher. The list leaves out further states, from +32 up."]}}